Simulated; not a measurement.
{"formula": "MgRu2Ge2", "space_group": "P4/mbm", "property": "optical response and colour of a metal", "method": {"name": "r²SCAN", "program": "dft", "known_error": "In our tests on 21 metals, its reflectance near 633 nm missed the measured one by 4 percentage points in the median, but by 19 to 28 in copper, TiN and AuAl₂, and in an earlier test by 38 in VN."}, "notes": ["The spectrum is that of independent particles, without local fields or spin–orbit coupling. The free electrons' damping isn't calculated, but taken as 0.1 eV. The transitions between bands are smeared by 0.1 eV, and their lifetimes, which would smooth peaks and dips, are left out.", "A reflectance is a flat surface's at normal incidence, and the colour is that of its mirror reflection in daylight. They and ε are means over polarisations. The film is free-standing and has that mean ε, and the sunlight is AM1.5G. The sphere is far smaller than the wavelength, and a value for a range is a mean over photon energy.", "The lowest plasmon is taken as the first energy at which ε₁ rises through zero with an ε₂ under 2, or under 5 if that zero is sharp. The strongest peak of energy loss can lie far higher."], "values": {"unscreened_plasma_energy_of_free_electrons_eV": 4.31, "least_unscreened_plasma_energy_over_polarisations_eV": 4.1, "polarisation_of_plasmon_and_onset": "along c", "lowest_plasmon_eV": 1.13, "interband_onset_eV": null, "width_of_clear_window_above_plasmon_eV": 0.0, "reflectance_percent": {"450 nm": 39, "550 nm": 48, "633 nm": 47, "650 nm": 47}, "permittivity_at_633_nm": {"ε1": 2.2, "ε2": 13}, "interband_ε2": {"0.5 eV": 38, "0.75 eV": 27, "1 eV": 26, "1.25 eV": 26, "1.5 eV": 18, "2 eV": 13, "3 eV": 10, "5 eV": 12}, "colour_CIELAB": {"L*": 74, "a*": -4, "b*": 7, "C*": 8}, "sunlight_absorbed_by_an_opaque_piece_percent": 48, "daylight_through_a_10_nm_film_percent": 34, "width_of_hyperbolic_range_eV": 0.0, "absorption_of_a_small_sphere_in_water_um2_per_um3": {"400 to 700 nm": 17, "700 to 1350 nm": 6.9}, "mean_interband_ε2_from_800_to_2500_nm": 27}, "structure": {"cell": {"a": 7.127, "c": 2.924}, "sites": [["Mg", "2a", 0, 0, 0], ["Ru", "4h", 0.1515, 0.6515, 0.5], ["Ge", "4g", 0.3569, 0.8569, 0]], "relaxed_in": "r²SCAN", "starting_structure": "a calculated one from the Alexandria database"}, "ground_state": {"method": "r²SCAN", "program": "dft", "energy_above_hull_meV_per_atom": 79, "magnetic_order": "none"}, "notes_on_the_results": {"notes": ["The free electrons' plasma energy is 4.31 eV (4.1 across c and 4.7 along c). The plasmon is given for light polarised along c, where the crystal conducts best. With the transitions between bands, the lowest plasmon lies at 1.13 eV, where that polarisation's ε₁ rises through zero and ε₂, with the free electrons' part, is 4.2. With such a loss a zero counts only if its width is under a fifth of its energy, and this one's width is 0.22 eV, which depends on the assumed damping. By axis, the lowest plasmons are: none under 8 eV (a zero at 0.94 eV is too damped) across c and 1.13 eV along c.", "Up to 8 eV, the mean ε₂ of the transitions between bands has a local peak of 15 at 6.1 eV. For light polarised along c, the ε₂ of the transitions between bands is already over 1 at 0.3 eV, the lowest energy that is looked at, so no onset is given. It is over 1 at the plasmon, so no clear window, in which it would stay under 1, opens there.", "At 633 nm, by axis, ε is −2.3 + 16i across c and 11 + 6.6i along c. Depending on the polarisation, it reflects 53% across c and 34% along c, a contrast of 20 points by the unrounded values.", "Between 0.5 and 5 eV, a small sphere of it in water absorbs with its most prominent peak at 1.06 eV, where its cross-section for each volume is 10 μm² per μm³ and ε is −3.0 + 4.4i for the polarisation that absorbs most. By 5 eV that cross-section has risen further, to 25. The sphere's plasmon needs ε₁ near −3.5 and a small ε₂.", "From 1.14 eV to 2.74 eV, ε₁ is negative for one polarisation and positive for another, and that is the widest of several such stretches. But to count as hyperbolic it has to be larger in size than ε₂ in both, and no such range is 0.05 eV wide. Within that stretch it comes nearest at 1.60 eV, where ε is −8.9 + 21i across c and 8.4 + 7.9i along c."]}, "run_times": {"this_property": ["r²SCAN single point with independent-particle optics (10 atoms, 400 k-points, 200-point k-mesh for the optics, 139 bands, k·p interpolation between the k-points): 86 s on 4 vCPUs (AMD EPYC)."]}}